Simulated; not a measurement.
{"formula": "NaFe(SO4)2", "space_group": "C2/m", "property": "effective masses", "method": {"name": "r²SCAN+U without spin–orbit coupling or phonons, as the bare bands' conductivity masses, averaged over each edge's carriers at 300 K", "program": "The DFT code and BoltzTraP2 26.3.1"}, "notes": ["A carrier's mass is the harmonic mean over directions.", "The distance to the next band is the least at one k-point, among the states within 0.1 eV of the edge.", "The masses are averaged over magnetic domains.", "The moments are held in their order, which a real crystal may have lost at 300 K. Another order, even of nearly the same energy, can halve or double a heavy mass.", "Values are capped at 50 mₑ. A heavier mass is only rough, and the interpolation's noise can make it far too light.", "These masses can depend strongly on the U, and with the same U two codes differed by a quarter in one of our tests. Real carriers in such a crystal may hop as small polarons, which are left out.", "The remaining notes are on the crystal's structure and ground state.", "In our tests on oxides, the gap in r²SCAN with a U missed measured ones by 0.5 eV on average, and was about as often too wide as too narrow.", "r²SCAN+U can choose the wrong magnetic order, or give one to a crystal that really has none."], "caution": "Some of these results are doubtful; see the notes after them.", "values": {"electron_mass_mₑ": 49, "electron_masses_by_direction_mₑ": {"normal to the bc plane": 24, "along b": "over 50", "along c": "over 50"}, "electron_density_of_states_mass_mₑ": 23, "effective_density_of_conduction_states_at_300_K_per_cm3": 2.8e+21, "distance_to_the_next_conduction_band_of_its_spin_eV": 0.03, "hole_mass_mₑ": 3.3, "hole_masses_by_direction_mₑ": {"at 34° from c": 2.0, "along b": 2.9, "at 34° from the normal to the bc plane": 14}, "hole_density_of_states_mass_mₑ": 4.1, "effective_density_of_valence_states_at_300_K_per_cm3": 2.1e+20, "distance_to_the_next_valence_band_of_its_spin_eV": 0.11}, "structure": {"cell": {"a": 8.019, "b": 5.2, "c": 7.09, "beta": 91.52}, "sites": [["Na", "2a", 0, 0, 0], ["Fe", "2c", 0, 0, 0.5], ["S", "4i", 0.3601, 0, 0.723], ["O", "4i", 0.2406, 0, 0.5599], ["O", "4i", 0.2824, 0, 0.9036], ["O", "8j", 0.0313, 0.2672, 0.2947]], "relaxed_in": "r²SCAN+U (U = 2.5 eV on Fe)", "starting_structure": "a calculated one from the Materials Project"}, "ground_state": {"method": "r²SCAN+U", "program": "dft", "energy_above_hull_meV_per_atom": 0, "magnetic_order": "antiferromagnetic"}, "notes_on_the_results": {"notes": ["Electrons: 24.4 mₑ normal to the bc plane, 56 along b and 460 along c, with a harmonic mean of 49.0. Their density-of-states mass, with all bands and valleys, is 23.4 mₑ. At the edge's own wavevector, the next band of its spin lies 0.10 eV higher. Among the states within 0.1 eV of the edge, that vertical distance falls to about 0.03 eV.", "The magnetic cell is twice as large as the crystal's primitive cell. That folds the bands, so the next band can be the same one, brought from another wavevector."], "on_the_method": {"known_error": "We have no test on magnets or on bands as narrow as its electrons' and holes', whose masses depend strongly on the functional and the U, and whose real carriers often hop as small polarons."}}, "run_times": {"this_property": ["r²SCAN+U single point with band energies, 4 runs (24 atoms, 144 k-points, spin-polarised): from 31 s (bands at 91 k-points) to 1.9 min (bands at 298 k-points) on 16 vCPUs, summing to 4.3 min.", "BoltzTraP2, band interpolation and Boltzmann transport (24 atoms, 16 bands, 349 irreducible k-points): 6 s on 4 vCPUs (AMD EPYC).", "Together these used 69 vCPU-minutes."]}}